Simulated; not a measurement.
{"formula": "Cu2CdO4", "space_group": "I4_1/amd", "property": "Bader charges", "method": {"name": "r²SCAN, with Bader's analysis of the density", "program": "our DFT code", "known_error": "In our tests on over 100 crystals, our DFT code's and VASP's mean charges of an element differed by 0.01 e in the median, and by about 0.3 e at most, in perchlorates, where our DFT code's match a calculation with all the electrons."}, "notes": ["A Bader charge is not an oxidation state: in a salt it's usually smaller, and in an alloy it also counts how the atoms share the space.", "Our own script averages the atoms' charges, and gives any maximum of the density on a bond between two like atoms of a non-metal or metalloid to those atoms.", "The remaining notes are on the crystal's structure and ground state.", "The gap of an oxide of Zn, Cd, In or tetravalent Sn in r²SCAN is often half the real one."], "values": {"mean_charges_e": {"Cu": 1.32, "Cd": 1.33, "O": -0.99}, "mean_basin_volumes_Å3": {"Cu": 9.2, "Cd": 16.5, "O": 12.7}}, "structure": {"origin_choice": 2, "cell": {"a": 5.452, "c": 11.532}, "sites": [["Cu", "8c", 0, 0, 0], ["Cd", "4b", 0, 0.25, 0.375], ["O", "16h", 0, 0.0279, 0.7609]], "relaxed_in": "r²SCAN", "starting_structure": "a calculated one from the Alexandria database"}, "ground_state": {"method": "r²SCAN", "program": "our DFT code", "energy_above_hull_meV_per_atom": 76, "magnetic_order": "none"}, "notes_on_the_results": {"notes": ["The remaining notes are on the crystal's structure and ground state.", "The crystal lies 76 meV per atom above another structure of this formula, one from the Materials Project in space group I4_1/a."]}, "run_times": {"this_property": ["Our DFT code, r²SCAN single point with Bader charges (14 atoms, 245 k-points): 15 s on 4 vCPUs (AMD EPYC)."]}}